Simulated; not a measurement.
{"material": "amorphous SiO₂/largely crystalline HfO₂ with an oxide layer of 75% Sm and 25% P", "family": "dipole layers between amorphous silica and largely crystalline hafnia", "design": {"dopant": "Sm", "codopant": "P", "share": 25}, "added_cations_1e14_per_cm2": {"P": 1.81, "Sm": 5.44}, "method": "Learned potentials made this structure. NEP89 quenched the two films, and PET-MAD relaxed them, and then, with every mass set to 25 u, melted the middle of the stack at 5000 K, held it at 3200 K for 4.5 ps, cooled it to 1400 K in 9 ps and then to 100 K, and relaxed it. r²SCAN in our DFT code at 500 eV (PAW, Γ point, dipole correction) then relaxed it for up to 12 steps, towards 0.12 eV/Å. Atoms tagged 0 stayed where the potentials put them, and those tagged 2 moved as one body. The undoped stacks' and crystalline oxides' values were calculated beforehand in our DFT code, with the same PAW files. A threshold shift is the vacuum step of a blank, which is the same stack with a layer of HfO₂, less this stack's. The learned potential is poor for open 4f shells, so it melted Y in place of Sm, and only the DFT relaxation tells the two apart. There Sm is trivalent, with its 4f electrons held in the core, so their levels are left out of the gap. In trials with P alone, no chain of bonds joined the silica to the hafnia in 3 of 16 cells. The shift of such a cell is that of two separate faces with the oxide between them, and not of a bonded gate stack.", "check_against_measurements": "This method missed its check: for six elements, differences between mean shifts were 0.32 V off, where 0.25 was allowed and predicting no change gives 0.44. That supports a large change's direction, and not its size. The other quantities are unchecked. No measured shift was compared for P. No measured shift was compared for Sm.", "limits": "There is no silicon channel, gate metal or fixed charge, and the layer was put at the interface by hand. The potentials have no explicit long-range electrostatics. PET-MAD's energies favour large dipoles more than r²SCAN's do, so it probably exaggerates differences between layers. The slab's free faces can set its gap. The melt's height is fixed by an assumed volume for each oxide, which the added thickness mostly repeats.", "note": "This is one small glass. Its step scatters from glass to glass by 0.6 to 1.2 V, depending on the layer, so only the mean of many is a prediction. A state's shares are as our DFT code divides it among the atoms, and another division would give other shares.", "caution": "Some of these results are doubtful; see the notes after them.", "zero_of_the_shifts": "The blank only adds HfO₂ to HfO₂, which should shift nothing, yet its vacuum step lies 0.26 ± 0.05 V from that of the stack with no layer, for an unknown cause. So the zero of these shifts is unsure by about that much, and those from the blank were mostly more negative than the measured ones.", "threshold_shift_of_all_cells_V": {"mean": -0.531, "standard_error": 0.08, "cells": 126, "mean_from_the_stack_with_no_layer": -0.278}, "r2SCAN": {"vacuum_step_hafnia_less_silica_eV": -1.777, "slab_gap_eV": 4.061, "highest_filled_state_shares": {"Si": 0.03, "O": 0.95, "Hf": 0.01, "P": 0.0, "Sm": 0.01}, "lowest_empty_state_shares": {"Si": 0.0, "O": 0.4, "Hf": 0.6, "P": 0.0, "Sm": 0.0}, "threshold_shift_V": -0.198, "largest_force_left_eV_per_angstrom": 0.107, "dopants": {"P": {"effective_coordination_number": 3.97, "oxygen_bond_angstrom": 1.539, "share_of_its_oxygens_on_Si": 0.25, "share_of_its_oxygens_on_Hf": 0.38}, "Sm": {"effective_coordination_number": 5.84, "oxygen_bond_angstrom": 2.348, "share_of_its_oxygens_on_Si": 0.31, "share_of_its_oxygens_on_Hf": 0.65}}, "Si_O_Si_bridges": 43, "oxygens_on_one_Si": 10, "O_O_bonds": 0}, "structure_from_the_learned_potentials": {"cell_angstrom": [10.5, 10.5, 30.0], "elements": "Si Si O O O Si O Si Si O O Si O O Si O O O O O O Si O O Si Si Si Si O O O Si O O O O Si O Si O O O O O Si O O O Si O O Si O Si O O Si O O O Si O Si O O O O O Si O Si O O O O Hf O Hf O Hf O O Hf O Hf Hf O O Hf O O O Hf O Hf O Hf O O O Hf O Hf O Hf Hf O Hf O O O O O O O O O O O O Hf O O O O Hf Hf O O Hf O O O Hf Hf Hf O Hf O O Hf O O O O O O P Sm O O O O O Sm O Sm O P O O Sm O Sm O Sm", "tags": "0110110001000111101101101011110110011101111111001001001110100000110001002121111122221222211212122111112211122121112121212212121212222122211122111111111111111111111111", "positions_angstrom": [[5.265, 9.789, 6.44], [7.618, 5.705, 9.548], [0.957, 5.991, 13.661], [4.364, 3.748, 6.845], [8.649, 5.03, 10.648], [1.315, 4.573, 12.963], [2.082, 4.79, 7.495], [4.171, 7.804, 8.453], [0.012, 1.104, 7.167], [3.279, 9.879, 12.198], [4.382, 6.175, 8.173], [0.307, 8.926, 6.175], [2.952, 1.602, 7.65], [9.217, 1.587, 13.148], [9.382, 8.828, 11.408], [7.187, 6.465, 16.004], [6.634, 6.663, 13.425], [5.263, 8.869, 7.817], [9.791, 2.535, 10.785], [9.576, 10.398, 11.186], [6.665, 4.502, 8.966], [3.721, 8.422, 11.632], [1.795, 2.932, 9.387], [0.81, 10.486, 6.278], [10.066, 1.301, 11.843], [8.231, 9.89, 6.412], [1.18, 7.526, 13.262], [6.669, 7.482, 11.991], [2.901, 4.382, 12.807], [1.178, 1.119, 12.089], [0.596, 0.721, 8.665], [6.411, 7.361, 14.898], [0.627, 3.444, 13.891], [3.448, 6.298, 5.804], [4.139, 8.991, 5.514], [7.938, 8.483, 12.051], [2.705, 0.793, 11.704], [6.878, 2.69, 11.072], [2.056, 1.378, 8.983], [0.075, 8.201, 12.317], [9.436, 8.12, 9.971], [2.638, 7.544, 12.513], [6.74, 6.67, 10.576], [5.274, 3.42, 13.582], [9.987, 4.115, 10.501], [3.661, 1.942, 12.261], [1.498, 8.148, 5.384], [10.365, 4.466, 8.972], [10.282, 3.389, 15.284], [6.758, 9.815, 5.754], [2.825, 8.132, 7.595], [5.932, 3.355, 9.963], [8.307, 6.558, 8.265], [2.994, 7.885, 5.987], [3.782, 8.094, 10.026], [2.85, 0.59, 10.1], [4.185, 3.485, 12.368], [8.932, 0.849, 6.804], [6.887, 4.798, 18.68], [9.318, 9.075, 5.486], [3.603, 5.219, 7.065], [0.397, 2.699, 7.056], [4.455, 2.186, 7.451], [5.073, 0.924, 6.614], [4.711, 3.997, 10.905], [0.619, 4.644, 11.514], [5.297, 2.321, 8.85], [10.45, 8.149, 7.594], [1.056, 3.74, 8.165], [5.256, 8.26, 12.086], [9.045, 8.014, 8.423], [8.076, 9.159, 7.845], [2.157, 5.699, 24.556], [8.666, 3.665, 15.241], [9.153, 5.699, 24.553], [5.986, 3.0, 19.209], [5.8, 4.421, 20.973], [3.87, 5.238, 20.382], [1.92, 4.626, 20.944], [7.194, 0.255, 20.448], [9.146, 2.889, 24.612], [2.152, 0.448, 24.562], [0.404, 1.74, 24.19], [0.408, 0.487, 22.606], [9.104, 8.46, 18.976], [9.159, 9.578, 23.093], [9.158, 0.45, 24.564], [0.403, 3.213, 22.804], [3.905, 6.988, 24.188], [1.276, 1.948, 20.534], [2.815, 0.581, 18.801], [5.654, 8.138, 24.615], [7.529, 5.785, 20.406], [5.65, 0.448, 24.549], [0.681, 6.625, 20.62], [7.412, 0.481, 22.606], [2.156, 4.326, 23.085], [9.156, 4.491, 20.884], [0.549, 8.498, 19.636], [4.407, 8.521, 18.333], [0.258, 3.622, 19.67], [5.371, 1.237, 20.195], [9.15, 4.324, 23.086], [7.391, 5.735, 22.606], [2.183, 4.914, 17.163], [3.368, 1.448, 20.462], [10.024, 7.837, 16.96], [5.648, 4.328, 23.089], [2.157, 2.891, 24.613], [9.125, 7.162, 20.643], [2.155, 8.141, 24.614], [9.16, 9.922, 20.901], [2.44, 9.834, 20.994], [7.717, 2.009, 19.681], [7.409, 8.459, 22.803], [10.409, 0.587, 18.537], [5.65, 5.696, 24.567], [5.701, 9.41, 21.021], [3.893, 0.479, 22.601], [2.686, 7.06, 20.586], [5.656, 9.57, 23.085], [5.647, 2.889, 24.613], [0.33, 4.701, 16.156], [3.906, 8.455, 22.795], [9.388, 3.494, 18.247], [3.9, 1.739, 24.182], [1.559, 1.254, 17.292], [3.902, 3.203, 22.788], [7.824, 6.986, 18.583], [7.404, 6.988, 24.19], [0.408, 8.459, 22.793], [0.409, 5.736, 22.601], [7.397, 3.209, 22.794], [0.576, 0.005, 20.355], [0.408, 6.992, 24.184], [2.156, 9.577, 23.087], [3.909, 5.732, 22.604], [4.098, 8.458, 20.252], [3.1, 0.983, 16.056], [5.392, 6.809, 20.175], [7.4, 1.742, 24.184], [9.16, 8.139, 24.616], [0.514, 5.569, 18.944], [3.746, 5.566, 18.392], [0.932, 8.272, 14.745], [3.41, 4.011, 16.044], [6.959, 8.925, 14.635], [6.835, 10.364, 15.246], [8.549, 1.553, 17.558], [1.619, 3.161, 18.107], [3.934, 3.237, 19.71], [4.964, 7.568, 15.637], [1.961, 7.071, 16.676], [1.445, 9.502, 16.779], [3.757, 9.318, 16.461], [6.169, 2.475, 17.318], [7.424, 2.695, 13.146], [5.63, 10.372, 16.203], [0.906, 8.132, 16.33], [7.75, 9.913, 18.72], [8.143, 0.176, 15.919], [5.63, 6.664, 17.775], [6.454, 0.97, 14.229], [8.814, 5.298, 17.059], [0.064, 1.992, 16.089], [4.751, 2.349, 15.61]]}, "structure_after_r2SCAN": {"cell_angstrom": [10.5, 10.5, 30.0], "elements": "Si Si O O O Si O Si Si O O Si O O Si O O O O O O Si O O Si Si Si Si O O O Si O O O O Si O Si O O O O O Si O O O Si O O Si O Si O O Si O O O Si O Si O O O O O Si O Si O O O O Hf O Hf O Hf O O Hf O Hf Hf O O Hf O O O Hf O Hf O Hf O O O Hf O Hf O Hf Hf O Hf O O O O O O O O O O O O Hf O O O O Hf Hf O O Hf O O O Hf Hf Hf O Hf O O Hf O O O O O O P Sm O O O O O Sm O Sm O P O O Sm O Sm O Sm", "tags": "0110110001000111101101101011110110011101111111001001001110100000110001002121111122221222211212122111112211122121112121212212121212222122211122111111111111111111111111", "positions_angstrom": [[5.265, 9.789, 6.44], [7.617, 5.703, 9.522], [0.983, 6.148, 13.55], [4.364, 3.748, 6.845], [8.656, 5.067, 10.666], [1.459, 4.784, 12.813], [2.082, 4.79, 7.495], [4.171, 7.804, 8.453], [0.012, 1.104, 7.167], [3.56, 10.02, 12.201], [4.382, 6.175, 8.173], [0.307, 8.926, 6.175], [2.952, 1.602, 7.65], [9.374, 1.519, 13.252], [9.269, 8.981, 11.323], [7.61, 6.673, 15.785], [6.965, 6.743, 13.242], [5.263, 8.869, 7.817], [9.855, 2.701, 11.039], [9.612, 10.528, 11.105], [6.665, 4.502, 8.966], [3.72, 8.516, 11.586], [1.779, 2.929, 9.391], [0.81, 10.486, 6.278], [10.184, 1.319, 11.918], [8.231, 9.89, 6.412], [1.06, 7.696, 13.147], [6.659, 7.553, 11.85], [3.056, 4.641, 12.701], [1.277, 1.044, 12.115], [0.596, 0.721, 8.665], [6.749, 7.486, 14.689], [0.801, 3.563, 13.643], [3.448, 6.298, 5.804], [4.139, 8.991, 5.514], [7.718, 8.769, 11.727], [2.826, 0.874, 11.718], [6.966, 2.639, 10.925], [2.056, 1.378, 8.983], [-0.219, 8.293, 12.394], [9.471, 8.168, 9.955], [2.423, 7.808, 12.275], [6.72, 6.696, 10.476], [5.467, 3.575, 13.408], [10.051, 4.227, 10.525], [3.654, 2.12, 12.279], [1.498, 8.148, 5.384], [10.365, 4.466, 8.972], [10.608, 3.506, 15.116], [6.758, 9.815, 5.754], [2.825, 8.132, 7.595], [5.968, 3.342, 9.914], [8.307, 6.558, 8.265], [2.994, 7.885, 5.987], [3.815, 8.19, 9.994], [2.892, 0.649, 10.111], [4.28, 3.632, 12.308], [8.932, 0.849, 6.804], [7.361, 4.941, 18.503], [9.318, 9.075, 5.486], [3.603, 5.219, 7.065], [0.397, 2.699, 7.056], [4.455, 2.186, 7.451], [5.073, 0.924, 6.614], [4.779, 4.042, 10.82], [0.755, 4.879, 11.365], [5.297, 2.321, 8.85], [10.45, 8.149, 7.594], [1.056, 3.74, 8.165], [5.152, 8.049, 12.143], [9.045, 8.014, 8.423], [8.076, 9.159, 7.845], [2.605, 5.858, 24.343], [9.002, 3.785, 15.181], [9.6, 5.858, 24.34], [6.422, 3.161, 19.044], [6.239, 4.566, 20.77], [4.277, 5.382, 20.189], [2.344, 4.768, 20.733], [7.61, 0.427, 20.242], [9.594, 3.048, 24.399], [2.599, 0.607, 24.349], [0.851, 1.899, 23.977], [0.855, 0.646, 22.394], [9.498, 8.642, 18.836], [9.607, 9.737, 22.88], [9.605, 0.609, 24.351], [0.851, 3.372, 22.591], [4.352, 7.148, 23.975], [1.724, 2.077, 20.323], [3.243, 0.73, 18.541], [6.102, 8.298, 24.402], [7.946, 5.955, 20.221], [6.098, 0.607, 24.336], [1.1, 6.761, 20.406], [7.86, 0.64, 22.393], [2.603, 4.485, 22.872], [9.612, 4.66, 20.686], [0.973, 8.639, 19.441], [4.779, 8.669, 18.178], [0.685, 3.748, 19.483], [5.786, 1.364, 19.953], [9.598, 4.483, 22.874], [7.838, 5.894, 22.393], [2.562, 5.068, 16.966], [3.799, 1.588, 20.205], [10.34, 7.93, 16.869], [6.095, 4.488, 22.876], [2.605, 3.05, 24.4], [9.558, 7.314, 20.475], [2.602, 8.3, 24.401], [9.582, 10.064, 20.687], [2.895, 9.992, 20.77], [8.134, 2.19, 19.531], [7.857, 8.618, 22.59], [10.814, 0.722, 18.368], [6.098, 5.856, 24.354], [6.147, 9.556, 20.82], [4.34, 0.638, 22.388], [3.091, 7.208, 20.414], [6.103, 9.729, 22.872], [6.095, 3.048, 24.4], [0.758, 4.792, 15.933], [4.353, 8.614, 22.583], [9.84, 3.614, 18.083], [4.347, 1.898, 23.969], [1.914, 1.409, 17.101], [4.349, 3.362, 22.575], [8.186, 7.194, 18.469], [7.852, 7.147, 23.977], [0.855, 8.618, 22.58], [0.857, 5.895, 22.388], [7.845, 3.368, 22.581], [1.01, 0.136, 20.15], [0.855, 7.152, 23.971], [2.604, 9.736, 22.874], [4.357, 5.891, 22.392], [4.527, 8.588, 20.094], [3.354, 1.085, 15.784], [5.793, 6.942, 20.017], [7.848, 1.901, 23.971], [9.607, 8.298, 24.403], [0.922, 5.706, 18.724], [4.089, 5.726, 18.221], [1.014, 8.454, 14.619], [3.789, 4.205, 15.846], [7.196, 9.058, 14.354], [7.136, 10.484, 15.003], [8.887, 1.699, 17.286], [2.037, 3.31, 17.904], [4.366, 3.392, 19.503], [5.297, 7.636, 15.418], [2.277, 7.261, 16.425], [1.683, 9.659, 16.616], [4.035, 9.397, 16.254], [6.588, 2.631, 17.156], [7.731, 2.927, 12.935], [5.958, 10.508, 16.0], [1.168, 8.292, 16.175], [8.147, 10.089, 18.522], [8.466, 0.218, 15.649], [6.024, 6.807, 17.57], [6.735, 1.104, 14.014], [9.264, 5.51, 16.935], [0.426, 2.108, 15.883], [5.09, 2.433, 15.428]]}, "notes_on_the_results": {"known_limit": "Where our DFT code holds a lanthanide's 4f shell in the core, it uses pslibrary's PAW files with an added f projector. That projector was set by agreement with VASP, so a repeat in VASP isn't wholly independent. "}, "run_times": ["melt and quench of 2 cells with the learned potential PET-MAD, 64 runs (166 atoms): 2,978 to 6,451 s each on 4 vCPUs (AMD EPYC, Intel Xeon).", "r²SCAN relaxation in our DFT code, 128 runs (166 atoms): 169 to 1,270 s each on 16 vCPUs (AMD EPYC, Intel Xeon).", "HSE06 single point in our DFT code, 3 runs (166 atoms): 434 to 578 s each on 16 vCPUs (AMD EPYC)."]}